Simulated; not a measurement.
{"formula": "CH4LiN3", "space_group": "P2_1/c", "property": "relaxed structure and formation energy", "method": {"name": "r²SCAN+rVV10", "program": "dft", "known_error": "On molecular and organic crystals with hydrogen in our tests, none with a Hubbard U, it put 14 formation energies 0.1 eV per atom below their measured enthalpies, and made volumes 5% too small, on average. Its competing phases and elements may have used any of our builds. Put on one zero, their energies agreed within 0.13 meV per atom in nine of ten, but about one magnetic run in fifty ended in another state."}, "notes": ["The hull is built from a list of measured and predicted phases of these elements, in the same method. Most of those were relaxed by a learned potential and then loosely by DFT, which in a few left the potential's cell as it was.", "The formation energy leaves out zero-point energy, which matters with so much hydrogen, and in our tests those of compounds rich in N–H bonds lay 0.06 to 0.19 eV per atom below their measured enthalpies.", "The groups are judged by their atoms' distances, and leave out bonds to metals.", "A label such as N1 counts that element's sites, in the structure's order.", "The formation energy is relative to bcc Li, graphite, N₂ molecules and H₂ molecules.", "Our list of phases has no other structure of this formula, so none was compared.", "The gap in r²SCAN+rVV10 is typically 20 to 30% too narrow, by our tests."], "values": {"formation_energy_eV_per_atom": -0.433, "energy_above_hull_meV_per_atom": 10, "cohesive_energy_eV_per_atom": 4.11, "band_gap_eV": 4.78, "gap_is_direct": false, "least_direct_gap_eV": 4.9, "density_g_per_cm3": 1.54, "volume_Å3_per_atom": 7.77, "magnetic_order": "none", "covalent_groups_of_non_metals_per_formula_unit": {"CH4N3": 1}, "dimensions_of_bonding": 2, "is_polar": false, "nearest_neighbours_Å": {"N–H": 1.02, "C–N": 1.33, "Li–N": 2.04}, "neighbours": {"Li": "4 N at 2.04 to 2.10 Å [LiN₄ tetrahedron, angles 101 to 123°]", "C": "3 N (2 at 1.33 and 1 at 1.40 Å)", "N1": "1 H at 1.02 Å, 1 C at 1.33 Å and 2 Li at 2.04 and 2.06 Å", "N2": "2 H at 1.02 and 1.03 Å (113° apart), 1 C at 1.40 Å and 1 Li at 2.10 Å", "N3": "1 H at 1.02 Å, 1 C at 1.33 Å and 1 Li at 2.05 Å", "H1 and H3": "1 N at 1.02 Å, facing 1 N at 2.58 to 2.60 Å (N–H···N 143 to 169°)", "H2": "1 N at 1.03 Å, facing 1 N at 1.95 Å (N–H···N 172°)", "H4": "1 N at 1.02 Å, facing 1 N at 2.22 Å (N–H···N 168°)"}, "shortest_distances_of_other_pairs_Å": {"Li–Li": 2.49}, "lowest_mixture_of_other_formulas": [{"formula": "NH3", "space_group": "P2_13", "share_of_atoms": 0.444, "formation_energy_eV_per_atom": -0.365, "structure_is_from": "the Materials Project"}, {"formula": "C3H6N6", "space_group": "P2_1/c", "share_of_atoms": 0.278, "formation_energy_eV_per_atom": -0.23}, {"formula": "Li2CN2", "space_group": "I4/mmm", "share_of_atoms": 0.278, "formation_energy_eV_per_atom": -0.778, "structure_is_from": "the Materials Project"}], "energy_above_that_mixture_meV_per_atom": 10}, "measured": ["Measured at 100 K: a = 7.251 Å, b = 4.532 Å, c = 9.051 Å and β = 103.32° (Sawinski et al., Dalton Transactions, 2013; COD 7023717). The relaxed volume is 3.3% smaller. In the measured cell, the relaxed fractional coordinates put every atom but H within 0.03 Å of its measured place, and every H within 0.19 Å. A measured place of H is often rough, above all where it was found with X-rays, which hardly see H and put it too near the atom that it is bonded to.", "Measured: volume 8.04 Å³/atom (100 K, diffraction)."], "structure": {"cell": {"a": 7.145, "b": 4.473, "c": 8.98, "beta": 102.9}, "sites": [["Li", "4e", 0.1498, 0.1202, 0.4806], ["C", "4e", 0.2502, 0.6297, 0.699], ["N", "4e", 0.1184, 0.6593, 0.1554], ["N", "4e", 0.3136, 0.0131, 0.0803], ["N", "4e", 0.3194, 0.5487, 0.8437], ["H", "4e", 0.0889, 0.565, 0.251], ["H", "4e", 0.3163, 0.631, 0.4912], ["H", "4e", 0.4244, 0.1075, 0.3493], ["H", "4e", 0.4389, 0.1284, 0.1151]], "relaxed_in": "r²SCAN+rVV10", "before_relaxation": {"source": "a measured one from the Crystallography Open Database", "space_group": "P2_1/c", "cell": {"a": 7.251, "b": 4.532, "c": 9.051, "beta": 103.32}, "sites": [["Li", "4e", 0.1499, 0.1195, 0.4806], ["C", "4e", 0.2484, 0.629, 0.6988], ["N", "4e", 0.1195, 0.6616, 0.1538], ["N", "4e", 0.3109, 0.0133, 0.0805], ["N", "4e", 0.3154, 0.5475, 0.8424], ["H", "4e", 0.092, 0.58, 0.235], ["H", "4e", 0.315, 0.614, 0.504], ["H", "4e", 0.404, 0.083, 0.3483], ["H", "4e", 0.42, 0.106, 0.1125]]}}, "notes_on_the_results": {"notes": ["DFT reaches this structure both by itself and after a learned potential has taken the relaxation's first steps. No distortion of lower symmetry was looked for, except any that an order of spins or orbitals brings, so the crystal may be unstable against one.", "Through its 4 N, Li shares an edge with 1 Li, and corners with 4 C. Through its 3 N, C shares corners with 4 Li.", "The strongest bonds, judged by their lengths, form layers, and the shortest contact between those is H–H at 2.17 Å. Between atoms other than H it is N–N at 3.22 Å.", "The relaxed crystal is itself among the listed phases, one from the Materials Project, and the Materials Project or the COD lists a sample in its space group.", "No moments survive from a start with parallel spins.", "The band gap is indirect, from a point near k = (0, 0.34, 0) to Γ. The least direct gap lies at Γ. Here k is in the reciprocal axes of the conventional cell."]}, "run_times": {"relaxation_and_ground_state": ["The learned potential PET-MAD, first guess at the structure, which DFT may not use (36 atoms): 19 s on 4 vCPUs (AMD EPYC).", "r²SCAN+rVV10 single point, 2 runs (36 atoms, 36 k-points, spin-polarised): 8 to 9 s each on 16 vCPUs (AMD EPYC).", "r²SCAN+rVV10 relaxation, 4 runs (36 atoms): from 10 s (24 k-points, 8 steps) to 14 s (36 k-points, 11 steps) on 16 vCPUs (AMD EPYC), summing to 46 s.", "r²SCAN+rVV10 single point with band energies, 2 runs (36 atoms, 36 k-points): 7 s (bands at 14 k-points) and 12 s (bands at 93 k-points) on 16 vCPUs (AMD EPYC).", "Together these used 23 vCPU-minutes."]}}